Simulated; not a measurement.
{"formula": "K4CdBr6", "space_group": "R-3c", "property": "dielectric response", "method": {"name": "r²SCAN perturbation theory for the field, and r²SCAN+rVV10 finite displacements for the vibrations, at 0 K", "program": "dft", "known_error": "In our tests against measurements, in r²SCAN, electronic permittivities of main-group and closed-shell compounds were typically 4% too high (65 crystals), and static ones under 20 were 4% off (85, mostly measured at room temperature)."}, "notes": ["The indices and the reflectance, at normal incidence, hold well below the gap and above the vibrations, and the polarisability is by Clausius and Mossotti's relation. A single permittivity is a mean over directions, and the single index and the reflectance follow from the mean electronic permittivity. The principal indices are listed lowest first, and the birefringence is their spread.", "Tensors have x along a and y in the plane of a and b, and a Born tensor is that of the atom at its site's listed position, with a row for each direction of the field. An element's sites are numbered in the structure's order.", "The listed frequencies are harmonic, at Γ and transverse, with each degenerate set given once. Stability away from Γ wasn't calculated.", "The remaining notes are on the crystal's structure and ground state.", "The gap of a halide in r²SCAN+rVV10 is typically 25 to 35% too narrow, by our tests."], "values": {"static_permittivity": 6.25, "electronic_permittivity": 2.87, "ionic_permittivity": 3.37, "refractive_index": 1.7, "principal_refractive_indices": [1.692, 1.697, 1.697], "birefringence": 0.005, "reflectance_below_the_gap": 0.067, "electronic_polarisability_Å3_per_formula_unit": 32.6, "static_permittivity_tensor": [[6.52, 0, 0], [0, 6.52, 0], [0, 0, 5.71]], "electronic_permittivity_tensor": [[2.88, 0, 0], [0, 2.88, 0], [0, 0, 2.86]], "born_charges_e": [{"site": "K1", "mean": 1.09, "tensor": [[0.92, 0, 0], [0, 0.92, 0], [0, 0, 1.43]]}, {"site": "K2", "mean": 1.2, "tensor": [[1.18, 0, 0], [0, 1.3, 0.15], [0, 0.12, 1.12]]}, {"site": "Cd", "mean": 2.33, "tensor": [[2.32, 0.03, 0], [-0.03, 2.32, 0], [0, 0, 2.35]]}, {"site": "Br", "mean": -1.17, "tensor": [[-1.03, 0.17, -0.12], [0.13, -1.29, 0.25], [-0.12, 0.23, -1.19]]}], "infrared_active_frequencies_cm-1": [49, 53, 64, 72, 75, 81, 87, 97, 101, 101, 113, 113, 126, 129, 133, 147, 169], "permittivity_that_each_adds": [0.02, 0.0, 0.08, 0.08, 0.13, 0.02, 0.16, 0.0, 1.03, 0.09, 0.17, 0.45, 0.62, 0.04, 0.36, 0.06, 0.04], "other_optical_frequencies_cm-1": [26, 52, 53, 56, 67, 68, 70, 78, 80, 83, 90, 92, 94, 95, 100, 107, 108, 111, 125, 130, 138, 141, 143, 146, 168], "highest_polar_longitudinal_frequency_cm-1": 183}, "structure": {"cell": {"a": 12.6, "c": 15.493}, "sites": [["K", "6a", 0, 0, 0.25], ["K", "18e", 0.3823, 0, 0.25], ["Cd", "6b", 0, 0, 0], ["Br", "36f", 0.0344, 0.1955, 0.396]], "relaxed_in": "r²SCAN+rVV10", "starting_structure": "a calculated one from the Materials Cloud three-dimensional crystals database, as copied in the data set Massive Atomic Diversity"}, "ground_state": {"method": "r²SCAN+rVV10", "program": "dft", "energy_above_hull_meV_per_atom": 0, "magnetic_order": "none"}, "notes_on_the_results": {"notes": ["Of the 3.37 that the ions add to the mean permittivity, 1.03 comes from the vibration at 101 cm⁻¹ (kinetic energy 62% K and 32% Br), 0.62 from that at 126 cm⁻¹ (44% Br, 38% Cd and 19% K) and 0.45 from that at 113 cm⁻¹ (66% K and 30% Br). The lowest vibration that adds 0.1 or more is at 75 cm⁻¹ (45% K, 35% Br and 20% Cd), and adds 0.13. The polar vibrations' mean frequency, weighted by what each adds and taken over inverse squares, is 104 cm⁻¹.", "The lowest optical vibration's kinetic energy is 68% Br and 32% K, and the highest one's 76% K and 16% Br.", "The structure's symmetry forbids piezoelectricity."]}, "run_times": {"this_property": ["r²SCAN+rVV10 finite-difference Γ-point phonons with their ground state (22 atoms, 3×3×3 k-mesh): 90 s on 16 vCPUs (AMD EPYC).", "r²SCAN DFPT permittivity and Born charges with their ground state (22 atoms, 3×3×3 k-mesh, further k-points of its own for the field's response): 22 s on 16 vCPUs (AMD EPYC).", "Together these used 30 vCPU-minutes."]}}